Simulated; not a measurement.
{"formula": "Y7C2Sb3", "space_group": "Cmmm", "property": "Bader charges", "method": {"name": "r²SCAN, with Bader's analysis of the density", "program": "our DFT code", "known_error": "In our tests on over 100 crystals, our DFT code's and VASP's mean charges of an element differed by 0.01 e in the median, and by about 0.3 e at most, in perchlorates, where our DFT code's match a calculation with all the electrons."}, "notes": ["Sites are numbered by element in the order of the structure's list, and are given only where an element's atoms differ by 0.05 e or more.", "A Bader charge is not an oxidation state: in a salt it's usually smaller, and in an alloy it also counts how the atoms share the space.", "Our own script averages the atoms' charges, and gives any maximum of the density on a bond between two like atoms of a non-metal or metalloid to those atoms.", "Electrons between the atoms, as in an electride, count as an atom's unless the density has a maximum there.", "The values leave out spin–orbit coupling.", "The remaining notes are on the crystal's structure and ground state.", "r²SCAN can give a metal moments that are too large, or that the real one lacks, and can choose the wrong order."], "caution": "The crystal's structure or ground state is in some doubt; see the notes after the results.", "values": {"mean_charges_e": {"Y": 1.52, "C": -2.34, "Sb": -1.97}, "charges_of_unlike_sites_e": {"Y1": 1.52, "Y2": 1.39, "Y3": 1.58, "Y4": 1.58, "Sb1": -2.13, "Sb2": -1.89}, "mean_basin_volumes_Å3": {"Y": 17.4, "C": 18.5, "Sb": 43.6}}, "structure": {"cell": {"a": 4.872, "b": 24.842, "c": 4.788}, "sites": [["Y", "2a", 0, 0, 0], ["Y", "4i", 0, 0.1995, 0], ["Y", "4i", 0, 0.4013, 0], ["Y", "4j", 0, 0.0975, 0.5], ["C", "4i", 0, 0.0987, 0], ["Sb", "2c", 0.5, 0, 0.5], ["Sb", "4j", 0, 0.3135, 0.5]], "relaxed_in": "r²SCAN", "starting_structure": "a calculated one from the Alexandria database"}, "ground_state": {"method": "r²SCAN", "program": "our DFT code", "energy_above_hull_meV_per_atom": 94, "magnetic_order": "antiferromagnetic", "kind_of_order_is_decided_in_this_method": false}, "notes_on_the_results": {"notes": ["The remaining notes are on the crystal's structure and ground state.", "The magnetic order is undecided, since the lowest states are too close to rank with confidence."]}, "run_times": {"this_property": ["Our DFT code, r²SCAN single point with Bader charges (24 atoms, 140 k-points, spin-polarised): 79 s on 16 vCPUs (AMD EPYC)."]}}